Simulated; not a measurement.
{"formula": "Sc2RuGa8", "space_group": "P4/mmm", "property": "orbital make-up of the electronic states", "method": {"name": "r²SCAN, with Löwdin's projections of the states", "program": "our DFT code", "known_error": "In our tests on 61 crystals, our DFT code and VASP agreed within 0.05 eV on a centre and 1 point on a share nine times in ten, but another choice of orbitals often changes a share by 10 to 60% of itself, and typically moves a centre by 0.1 eV, or by 0.3 for an early metal's d and 0.7 for a metal's p."}, "notes": ["Our DFT code projects the states on free atoms' orbitals, made orthogonal by Löwdin's method, and our own script averages over energy, so counts and shares are approximate.", "A shell's centre is the mean energy of the middle 80% of its filled states, over all its element's atoms, and its marks are the means around their 10% and 90% points. Its count includes its share of the bonds, so a formally empty shell has one too.", "Energies are from the Fermi level, and states are counted down to −12 eV, or −17 for Sc 3d, Ga 4s and Ga 4p. A shell may have gaps between its marks, so its centre is a mean and needn't be a level. Weight in a distant band can pull a mark far out, and the centre too.", "Densities of states are of both spins, and are converged to about 5%, except beside narrow peaks and in dips. Those at the Fermi level are averaged over about 0.1 eV, so beside a steep edge they take in its tail.", "The rest of the states lies in shells that aren't named, such as most elements' outer s, or in no orbital, as between the atoms. Most metals' empty p shells aren't projected on, so their neighbours' counts and shares take in part of that weight.", "The d shell of Sc is wide enough to take in part of the neighbours' states, so its weight in the filled states and at the Fermi level can be too high."], "values": {"filled_shells": {"Sc 3d": {"electrons_per_atom": 2.1, "centre_eV": -2.27, "lower_mark_eV": -6.3, "upper_mark_eV": -0.4}, "Ru 4d": {"electrons_per_atom": 7.6, "centre_eV": -2.56, "lower_mark_eV": -5.1, "upper_mark_eV": -0.8}, "Ga 4s": {"electrons_per_atom": 1.1, "centre_eV": -6.61, "lower_mark_eV": -9.9, "upper_mark_eV": -2.7}, "Ga 4p": {"electrons_per_atom": 2.0, "centre_eV": -3.81, "lower_mark_eV": -8.5, "upper_mark_eV": -0.9}}, "states_at_the_fermi_level_per_eV_per_atom": 0.27, "mean_states_per_eV_per_atom_in_ranges_from_the_fermi_level": {"−1.5 to 0 eV": 0.43, "−0.3 to 0 eV": 0.3, "0 to 0.3 eV": 0.32, "0 to 1.5 eV": 0.37}, "shares_at_the_fermi_level_percent": {"Ga 4p": 46, "Sc 3d": 25, "Ru 4d": 17, "Ga 4s": 10, "the rest": 3}, "states_at_the_fermi_level_per_eV_per_atom_of_its_element": {"Sc 3d": 0.38, "Ru 4d": 0.5, "Ga 4s": 0.037, "Ga 4p": 0.17}}, "structure": {"cell": {"a": 4.136, "c": 10.842}, "sites": [["Sc", "2g", 0, 0, 0.3125], ["Ru", "1a", 0, 0, 0], ["Ga", "2e", 0, 0.5, 0.5], ["Ga", "2h", 0.5, 0.5, 0.3099], ["Ga", "4i", 0, 0.5, 0.128]], "relaxed_in": "r²SCAN", "starting_structure": "a calculated one from the Alexandria database"}, "ground_state": {"method": "r²SCAN", "program": "our DFT code", "energy_above_hull_meV_per_atom": 10, "magnetic_order": "none"}, "notes_on_the_results": {"notes": ["Within 1.5 eV of the Fermi level the density of states, per eV and atom and averaged over about 0.1 eV, is highest (0.64) at the lower end of that range. Within 1.5 eV of the Fermi level it is lowest (0.27) at the Fermi level."]}, "run_times": {"this_property": ["Our DFT code, r²SCAN single point with density of states (11 atoms, 324 k-points, 1,536-point k-mesh for the density of states): 21 s on 16 vCPUs (AMD EPYC)."]}}